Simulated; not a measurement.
{"film": "amorphous In–W oxide (In:W = 5:1)", "defect": "one H in an oxygen vacancy", "series": "Single H atoms in oxygen vacancies in amorphous In–W oxide (In:W = 5:1), from site to site", "method": "Plane-wave PAW DFT in our DFT code, at the one k-point (¼, ¼, ¼) and at the film's own fixed lattice. r²SCAN found the structures, with the middle of a smooth cutoff at 330 eV in the searches and then at 540 eV. HSE06, DD-PBE0 and HISS are single points at those structures, at 510 eV. DD-PBE0 has 1/ε∞ = 0.258 of exact exchange, by the film's calculated ε∞, and HISS is a double range-separated hybrid. An even number of electrons was relaxed without spin, and then tested for a lower magnetic state in r²SCAN, but in the hybrids' single points only at saddles with a narrow gap, and where W has about a fifth or more of r²SCAN's highest filled level. \"HSE06, relaxed\" is no single point, but has each structure converged again in HSE06. At each charge DFT relaxed starting structures about the site, and for a full shell that stayed there a learned potential proposed more. The lowest form at the site was taken, which needn't be the lowest in the cell. Where hops were searched, it then settled, step by step, into any lower minimum that it reaches with its electrons kept, either over less than 0.2 eV or, if that minimum is no hop away, by a way no higher than its lowest hop. Values are for the settled form unless they say otherwise. No search was made for single electrons on one or two W ions, which r²SCAN may not hold. Only forms with the H on metal were searched, and a hydroxyl beside trapped electrons may lie lower, as one did by 1.1 eV in r²SCAN in a cell of amorphous SnO₂. Further electrons count as the defect's if a metal within 4.2 Å of the H has a good share of them, so their trap may be a new bond beside it. Some starts at −1 moved metals, an O or the H by 1 to 3 Å to make room for one, and how fast such a form arises is unknown. The learned potential followed up only the first round of those starts, and only where that gave a new or lower form. A formation energy has the Fermi level at the conduction edge, counts O from ½O₂ and H from ½H₂ at rest, and has Kumagai and Oba's correction for a charge's images. A level (q/q′) is the Fermi level at which those charges tie. Levels are counted from the same method's conduction edge in the perfect cell, with its atoms at rest, so a negative one is in the gap and a positive one in the band. That edge is at Γ, from a 2×2×2 mesh. Electrons that spread over more than a quarter of the atoms are the band's, and give no value. Atoms' shares and charges, lengths and harmonic wavenumbers are r²SCAN's. A free energy adds the ideal gas and three modes for each atom that comes or goes, and no other change in the film's vibrations or edges. To see whether the glass itself had relaxed, each full shell's form was undone, with any missing O put back in the best of up to 25 holes. A form one hop away wasn't, and may include such a gain. It's the end of one of the lowest few hops, and others may end lower. A metal counts as bonded to O and to H within 2.65 and 2.45 Å for In and 2.55 and 2.25 Å for W. A bond to O is broken or made if it passes that by 0.15 Å on both sides. Coordinates are in Å from the O, the vacant site, the H or the middle of two H.", "film's_making": "The film is modelled by 6 cubic and periodic cells of 165 atoms, with no surface and no hydrogen of their own. They're fully oxidised (In at +3, W at +6), so no cation dopes them, and they have no carriers. A learned potential cooled each from a melt, at 30 K/ps from 1,900 to 700 K, at no pressure. Its cations began mixed at random, and cells so small can't show whether they would separate. r²SCAN relaxed the cells to zero pressure, though a cube keeps a shear stress, mostly of 1 to 2 GPa, and aged them: it put a vacancy (neutral, and +2) or a proton at each O, or a hydride beside each metal atom, relaxed, undid that and relaxed again, and kept forms that were over 0.04 eV lower with no O–O or metal–metal bond. A wider search can still find lower ones. A sputtered or ALD film isn't made so, and its structure may differ.", "known_errors": "A random sample of defects was repeated, across some tens of amorphous oxides of In or Sn with various other cations. At the same structures, 34 r²SCAN levels differed in VASP by 0.03 eV, and 70 formation energies by 0.05 (root mean squares; 2 and 4% of the gap). From each method's conduction edge, 136 levels lay on average 0.53 eV higher in r²SCAN than in the RPA with G₀W₀'s edge, and 0.38 higher in HSE06 (20 and 14% of G₀W₀'s gap). DD-PBE0's and HISS's differed from the RPA's by 2 and 4% of it (root mean squares), though their gaps are 19 and 23% wider. None of those was a one-electron level, or that of a hydroxyl's own search. The following tests are of the same methods in amorphous In–Ga–Zn oxides, and not in this film. At 34 sites r²SCAN's search was repeated with twice the effort and another seed. Of their 60 forms, 49 kept their energy within 0.05 eV. Seven came out lower, by up to 0.4 eV (about 30% of r²SCAN's gap), and four higher, by up to 0.75. Forms in five compositions were relaxed again in cells eight times as large, in r²SCAN at the lower cutoff and with no new search. Some bare vacancies then gave their electrons to the band, and fell by 0.4 to 1.5 eV (30% of r²SCAN's gap or more), so the small cell can hold forms that a film wouldn't. They were all three neutral ones whose filled level lay within 0.3 eV of the conduction edge, three of 13 from there to 0.7, and seven of nine at +1 within 0.6, but none of 13 deeper forms. With electrons kept at the defect, 39 levels moved by 0.05 eV (root mean square; 4% of that gap), and 81 formation energies by 0.06, but 20 others, in which more than five atoms move over 0.5 Å, by 0.18 (15%). Those tests were made before starts that rearrange the film were added at −1. With about twice the starts, that form's energy then stayed within 0.05 eV at 11 of 16 sites, fell at two, by up to 0.7 eV (about half of r²SCAN's gap), and rose at three, by up to 0.5. In cells eight times as large, 20 forms with two electrons trapped beside one H were relaxed again too. Five of the nine whose filled level lay over r²SCAN's conduction edge or within 0.3 eV of it gave them to the band, but none of 11 deeper ones. With their electrons kept, their levels moved by 0.05 eV (root mean square; 3% of r²SCAN's gap).", "lab_check": "Nothing that this method gives for defects in this film has been checked against measurements. Against six measured amorphous oxides with Sn or Mg, HSE06's gaps were on average 31% too narrow, and HISS's and DD-PBE0's 12 and 15% off (root mean squares). What follows is of the same method in oxides of In, Ga and Zn alone. We found no measured thermodynamic level or formation energy of this defect in an amorphous film, so those and their trends with composition are unchecked. In crystalline ZnO, r²SCAN makes H on an O site a shallow donor, as is observed. Five of hydrogen's harmonic wavenumbers in crystalline ZnO and In₂O₃ were 5.3% from measured ones in r²SCAN (root mean square, with the stretches' anharmonicity taken out), which just misses our bar of 5%. This defect's two were 8% low and 5% high. HSE06's gap of amorphous InGaZnO₄ is 21% under measured ones, and DD-PBE0's and HISS's are 8 to 9% over.", "cell": {"atoms": "In50 W10 O105", "side_Å": 13.13, "film's_density_g/cm³": 6.73}, "site": "cell 3, site 161 (In4), an O that was chosen at random, apart from its cell's others", "that_O_in_the_perfect_film": {"its_metals_(and_how_many_O_each_has)": "In at 2.07 Å (4 O), In at 2.11 Å (5 O), In at 2.22 Å (6 O), In at 2.54 Å (6 O)", "Bader_charge_e": -1.28, "electron's_potential_energy_over_the_mean_at_O_eV": -0.13, "atoms_within_3.5_Å_xyz": "O 0.00 0.00 0.00; In -0.36 -1.83 -0.90; In -1.69 1.25 0.16; In 1.81 1.01 -0.78; In 0.93 0.76 2.23; O 1.26 2.21 0.76; O -1.16 1.37 2.23; O -2.16 0.60 -1.93; O 2.89 -0.63 0.56; O 0.57 -1.34 2.64; O 2.32 -0.68 -1.88; O -0.38 -1.48 -2.89; O 1.46 -2.91 -0.59; O -2.06 -2.76 -0.32"}, "cell's_gap_eV": {"r²SCAN": 1.88, "HSE06": 2.87, "DD-PBE0": 3.65, "HISS": 3.78, "HSE06, relaxed": 2.92}, "calculated_static_permittivity_in_the_correction": 15.1, "charges": [{"charge": "+1", "starting_structures": "29", "hydrogen_is": "H on metal", "hydrogen": [{"nearest_O_Å": 2.416, "its_metals": "In at 1.88 Å (5 O), In at 1.97 Å (4 O)", "Bader_charge_e": -0.43}], "has_settled_at_another_O_site": {"its_metals_(and_how_many_O_each_has)": "In at 2.03 Å (6 O), In at 2.09 Å (6 O), In at 2.09 Å (6 O)", "Bader_charge_e": -1.28, "electron's_potential_energy_over_the_mean_at_O_eV": 0.68}, "from_the_chosen_site_Å": 2.09, "film's_change": {"furthest_move": "O by 2.16 Å", "move_over_0.5_Å": "6 O", "bonds_broken": "2 In–O", "bonds_made": "3 In–O and 1 W–O"}, "atoms_within_3.5_Å_xyz": "H 0.00 0.00 0.00; In 0.05 1.86 -0.31; In 1.35 -0.88 -1.13; O -0.15 -2.24 -0.90; O 2.18 1.10 -0.42; O 0.77 2.06 1.73; O -0.30 1.36 -2.46; O -2.06 1.84 -0.70; O 2.42 -0.72 1.94; O -2.17 0.66 2.25; O -0.09 -2.48 2.04; O -3.03 -1.36 0.60; In -1.85 -1.38 2.48; In -2.22 -2.17 -1.40; In -3.34 0.76 0.48", "H's_wavenumbers_cm⁻¹": [1378, 1023, 668], "formation_energy_eV": {"r²SCAN": 3.3, "HSE06": 3.14, "DD-PBE0": 3.5, "HISS": 3.65, "HSE06, relaxed": 3.17}, "of_which_the_images'_correction_in_r²SCAN_eV": 0.07, "a_lower_form_one_hop_away": {"hop": "from H on metal to a hydroxyl", "barrier_in_r²SCAN_eV": 0.8, "formation_energy_eV": {"r²SCAN": 3.13, "HSE06": 2.91, "DD-PBE0": 3.28, "HISS": 3.58}}, "formation_energy_at_the_chosen_site,_before_it_settles_eV": {"r²SCAN": 3.37, "HSE06": 3.32, "DD-PBE0": 3.68, "HISS": 3.87}, "to_add_for_a_free_energy_eV": {"note": "Those two gases can't be in equilibrium together. In H₂, water sets a far lower potential for O, which wasn't calculated."}}, {"charge": "0", "starting_structures": "10, of which 6 gave electrons to the conduction band", "hydrogen_is": "H on metal", "hydrogen": [{"nearest_O_Å": 2.548, "its_metals": "In at 1.75 Å (3 O), In at 2.34 Å (5 O)", "Bader_charge_e": -0.41}], "trapped_electrons": {"of_the_highest_filled_level": "In with 4 O has 28% (and gains 0.38 e), W with 6 O has 10% (and gains 0.09 e)", "closest_of_those_metals": "In–W at 3.28 Å, against 3.58 in the perfect film"}, "from_the_chosen_site_Å": 0.13, "film's_change": {"furthest_move": "In by 0.74 Å", "move_over_0.5_Å": "1 In", "bonds_made": "1 In–O"}, "trapped_electrons'_Kohn–Sham_level_eV": {"r²SCAN": 0.03, "HSE06": -0.36, "DD-PBE0": -1.06, "HISS": -0.71, "HSE06, relaxed": -0.67}, "formation_energy_eV": {"r²SCAN": 4.01, "HSE06": 3.87, "DD-PBE0": 3.91, "HISS": 4.33, "HSE06, relaxed": 3.85}}, {"charge": "−1", "starting_structures": "83, of which 21 gave electrons to the conduction band, 3 went to another place or bonding and 4 trapped their charge elsewhere in the film", "hydrogen_is": "H on metal", "hydrogen": [{"nearest_O_Å": 2.534, "its_metals": "In at 1.93 Å (5 O), In at 2.02 Å (4 O)", "Bader_charge_e": -0.46}], "trapped_electrons": {"of_the_highest_filled_level": "In with 3 O has 19% (and gains 0.63 e), In with 4 O has 15% (and gains 0.51 e)", "closest_of_those_metals": "In–In at 2.82 Å, against 3.51 in the perfect film"}, "from_the_chosen_site_Å": 2.66, "film's_change": {"furthest_move": "O by 0.75 Å", "move_over_0.5_Å": "1 O and 1 In", "bonds_made": "1 In–O"}, "atoms_within_3.5_Å_xyz": "H 0.00 0.00 0.00; In 0.17 1.25 -1.46; In 1.75 -0.26 0.99; O 2.16 1.21 -0.55; O -1.53 1.46 1.52; O -2.36 -1.18 0.00; O 0.89 -0.98 -2.39; In -1.28 -1.63 -1.81; O -1.49 0.34 -2.41; In -1.74 -0.59 2.32; O 1.02 0.42 2.75; O 2.22 -2.12 0.22; O -0.48 -3.14 -0.65; In -0.72 -3.05 1.39", "H's_wavenumbers_cm⁻¹": [1152, 1031, 655], "trapped_electrons'_Kohn–Sham_level_eV": {"r²SCAN": -1.36, "HSE06": -2.0, "DD-PBE0": -2.74, "HISS": -2.58, "HSE06, relaxed": -2.02}, "formation_energy_eV": {"r²SCAN": 3.86, "HSE06": 3.57, "DD-PBE0": 3.24, "HISS": 3.71, "HSE06, relaxed": 3.54}, "of_which_the_images'_correction_in_r²SCAN_eV": 0.08, "to_add_for_a_free_energy_eV": {"for its H, against 0.05 bar of H₂": {"100 °C": 0.29}, "note": "Those two gases can't be in equilibrium together. In H₂, water sets a far lower potential for O, which wasn't calculated."}}], "level_(+1/−1)_from_the_conduction_edge_eV": {"r²SCAN": 0.28, "HSE06": 0.21, "DD-PBE0": -0.13, "HISS": 0.03, "HSE06, relaxed": 0.18}, "that_level_with_the_lower_forms_one_hop_away_eV": {"r²SCAN": 0.37, "HSE06": 0.33, "DD-PBE0": -0.02, "HISS": 0.06}, "stable_charge_at_the_conduction_edge,_before_any_hop": {"r²SCAN": "+1", "HSE06": "+1", "DD-PBE0": "−1", "HISS": "+1", "HSE06, relaxed": "+1"}, "those_methods_agree_on_it": false, "formation_energy_of_this_site's_vacancy_with_no_H,_before_any_settling_elsewhere,_by_charge_eV": {"+2": {"r²SCAN": 6.28, "HSE06": 6.45, "DD-PBE0": 7.19, "HISS": 7.64}, "0": {"r²SCAN": 3.29, "HSE06": 3.02, "DD-PBE0": 3.05, "HISS": 3.44, "HSE06, relaxed": 3.02}}, "energy_of_filling_it_from_H₂,_for_each_H,_with_electrons_at_the_conduction_edge_eV": {"from charge 0 to +1": {"r²SCAN": 0.08, "HSE06": 0.3, "DD-PBE0": 0.63, "HISS": 0.44}, "from charge +2 to +1": {"r²SCAN": -2.91, "HSE06": -3.14, "DD-PBE0": -3.51, "HISS": -3.77}}, "notes": ["At charge +1, it settled outside the places or the bonding that were searched, and the values are for where it went.", "At charge 0, in r²SCAN and HSE06, the highest filled level lies over the conduction edge or within 0.6 eV of it, so in a larger cell the band may take its electrons.", "At charge −1, a start in which the vacancy or its H went to another place or bonding lay 0.2 eV lower in the search."], "note_on_the_runs": "A run of rough relaxations has up to four, with the time of all and the steps of the longest.", "run_times": ["rough r²SCAN relaxations of a search, in our DFT code, 63 runs (165 atoms): 64 to 3,059 s each on 4 vCPUs (AMD EPYC, Intel Xeon).", "relaxations with a learned potential, and not DFT, 3 runs (165 atoms): 8 to 11 s each on one shared H100.", "r²SCAN relaxation and single point, in our DFT code, 5 runs (165 atoms): 229 to 883 s each on 8 vCPUs (AMD EPYC, Intel Xeon).", "single points in HSE06, DD-PBE0, HISS, with the search for lower states, in our DFT code, 5 runs (165 atoms): 45 to 104 s each on one H100.", "HSE06 relaxation and single point, in our DFT code, 5 runs (165 atoms): 25 to 45 s each on one H100.", "r²SCAN force constants by finite differences, in our DFT code, 3 runs (165 atoms): 209 to 411 s each on 8 vCPUs (AMD EPYC, AMD EPYC 9755, Intel Xeon).", "the molecule O₂ in each method, in our DFT code (2 atoms): 322 s on 8 vCPUs (Intel Xeon).", "the molecule H₂ in each method, in our DFT code (2 atoms): 44 s on one H200.", "single points in r²SCAN, HSE06, DD-PBE0, HISS, with the search for lower states, in our DFT code (165 atoms): 134 s on one H100.", "single points in HSE06, with the search for lower states, in our DFT code (165 atoms): 40 s on one H100."]}